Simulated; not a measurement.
{"formula": "VIrPtZn", "space_group": "P4mm", "property": "optical response and colour of a metal", "method": {"name": "r²SCAN", "program": "dft", "known_error": "In our tests on 21 metals, its reflectance near 633 nm missed the measured one by 4 percentage points in the median, but by 19 to 28 in copper, TiN and AuAl₂, and in an earlier test by 38 in VN."}, "notes": ["The spectrum is that of independent particles, without local fields or spin–orbit coupling. The free electrons' damping isn't calculated, but taken as 0.1 eV. The transitions between bands are smeared by 0.1 eV, and their lifetimes, which would smooth peaks and dips, are left out.", "A reflectance is a flat surface's at normal incidence, and the colour is that of its mirror reflection in daylight. They and ε are means over polarisations. The film is free-standing and has that mean ε, and the sunlight is AM1.5G. The sphere is far smaller than the wavelength, and a value for a range is a mean over photon energy.", "These are the figures of the magnetic order that is given, and can change much with that order. The plasma energy and colour can be far off if the moments are false.", "The lowest plasmon is taken as the first energy at which ε₁ rises through zero with an ε₂ under 2, or under 5 if that zero is sharp. The strongest peak of energy loss can lie far higher. Over 8 eV ε₁ often grazes zero, so the plasmon can be many eV wide, and another zero could have counted. Its energy hasn't been tested against measurement.", "The remaining notes are on the crystal's structure and ground state.", "r²SCAN can give a metal moments that are too large, or that the real one lacks, and can choose the wrong order."], "values": {"unscreened_plasma_energy_of_free_electrons_eV": 4.24, "least_unscreened_plasma_energy_over_polarisations_eV": 3.35, "polarisation_of_plasmon_and_onset": "across c", "lowest_plasmon_eV": 12.73, "interband_onset_eV": null, "reflectance_percent": {"450 nm": 58, "550 nm": 60, "633 nm": 63, "650 nm": 63}, "permittivity_at_633_nm": {"ε1": -4.3, "ε2": 32}, "interband_ε2": {"0.5 eV": 65, "0.75 eV": 42, "1 eV": 41, "1.25 eV": 42, "1.5 eV": 42, "2 eV": 30, "3 eV": 20, "5 eV": 8.9}, "plasmonic_quality_−ε1/ε2_at_633_nm": 0.14, "colour_CIELAB": {"L*": 82, "a*": 1, "b*": 2, "C*": 3}, "sunlight_absorbed_by_an_opaque_piece_percent": 37, "daylight_through_a_10_nm_film_percent": 16, "width_of_hyperbolic_range_eV": 0.0, "absorption_of_a_small_sphere_in_water_um2_per_um3": {"400 to 700 nm": 11, "700 to 1350 nm": 3.3}, "mean_interband_ε2_from_800_to_2500_nm": 44}, "structure": {"cell": {"a": 2.808, "c": 7.106}, "sites": [["V", "1a", 0, 0, 0], ["Ir", "1b", 0.5, 0.5, 0.2287], ["Pt", "1b", 0.5, 0.5, 0.7385], ["Zn", "1a", 0, 0, 0.4825]], "relaxed_in": "r²SCAN", "starting_structure": "a calculated one from the Alexandria database"}, "ground_state": {"method": "r²SCAN", "program": "dft", "energy_above_hull_meV_per_atom": 47, "magnetic_order": "antiferromagnetic"}, "notes_on_the_results": {"notes": ["The free electrons' plasma energy is 4.24 eV (4.6 across c and 3.3 along c). The plasmon is given for light polarised across c, where the crystal conducts best. That polarisation's ε₁ first rises through zero at 0.79 eV, but with an ε₂ of 39 that is too damped to count as a plasmon. The lowest zero that is sharp, or has little loss, is the plasmon at 12.73 eV.", "For light polarised across c, the ε₂ of the transitions between bands is already over 1 at 0.3 eV, the lowest energy that is looked at, so no onset is given. A clear window, in which it stays under 1 just above the plasmon, is looked for only where the plasmon lies under 5 eV.", "At 633 nm, by axis, ε is 2.7 + 30i across c and −18 + 34i along c. Depending on the polarisation, it reflects 59% across c and 72% along c, a contrast of 13 points.", "The absorption of a small sphere of it in water has no strong, clear peak between 0.5 and 5 eV, but rises to 60 μm² per μm³ by 5 eV. The sphere's plasmon needs ε₁ near −3.5 and a small ε₂.", "From 1.46 eV to 2.57 eV, ε₁ is negative for one polarisation and positive for another, and that is the widest of several such stretches. But to count as hyperbolic it has to be larger in size than ε₂ in both, and no such range is 0.05 eV wide. Within that stretch it comes nearest at 1.72 eV, where ε is 4.3 + 32i across c and −11 + 48i along c."]}, "run_times": {"this_property": ["r²SCAN single point with independent-particle optics (8 atoms, 2,304 k-points, 128 bands, k·p interpolation between the k-points, spin-polarised): 2.4 min on 16 vCPUs (AMD EPYC)."]}}